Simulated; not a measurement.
{"formula": "PdPt2Cu", "space_group": "R-3m", "property": "plasma frequency and Fermi velocity", "method": {"name": "r²SCAN", "program": "The DFT code and BoltzTraP2 26.3.1", "known_error": "In our tests on 28 metals, its plasma frequencies missed the measured ones by 13% in the median and were mostly too high, most of all in the magnets Fe and FeSn, at 1.7 and 2.6 times the measured."}, "notes": ["BoltzTraP2 interpolated the bands from 338 irreducible k-points. The sums over the Fermi surface are at 300 K, without spin–orbit coupling. The plasma frequency is Drude's, unscreened. All electrons are taken to have one mean free path λ, which isn't calculated. Correlations that make electrons heavier are left out.", "These are the figures of the magnetic order that is given, and can change much with that order."], "caution": "The crystal's structure or ground state is in some doubt; see the notes after the results.", "values": {"plasma_frequency_eV": 6.74, "rms_fermi_velocity_1e5_m_per_s": 5.2, "resistivity_times_mean_free_path_1e-16_ohm_m2": 6.54, "lowest_plasma_frequency_eV": 4.62, "highest_plasma_frequency_eV": 7.58, "resistivity_times_mean_free_path_along_best_axis_1e-16_ohm_m2": 5.33, "resistivity_times_mean_free_path_along_worst_axis_1e-16_ohm_m2": 11.9, "spin_polarisation_of_current_percent": -3}, "structure": {"cell": {"a": 2.734, "c": 26.634}, "sites": [["Pd", "3a", 0, 0, 0], ["Pt", "6c", 0, 0, 0.2455], ["Cu", "3b", 0, 0, 0.5]], "relaxed_in": "r²SCAN", "starting_structure": "a calculated one from the Alexandria database"}, "ground_state": {"method": "r²SCAN", "program": "dft", "energy_above_hull_meV_per_atom": 9, "magnetic_order": "ferromagnetic"}, "notes_on_the_results": {"notes": ["The plasma frequency is 7.58 eV in the ab plane and 4.62 along c, with a root mean square of 6.74.", "The resistivity times λ is 5.33 × 10⁻¹⁶ Ω m² in the ab plane and 11.9 along c, with a harmonic mean of 6.54.", "The mean plasma frequency is 4.69 eV for the majority spin and 4.84 eV for the minority spin, which add in squares. In these sums the two spins have 0.28 and 0.65 states per eV and atom, with root-mean-square velocities of 6.61 and 4.46 × 10⁵ m/s. With one relaxation time, the current's spin polarisation is 3%, in favour of the minority spin.", "The remaining notes are on the crystal's structure and ground state.", "Another structure of this formula, one built by analogy with a form of LiPdPt₂, in space group Imma, lies 9 meV per atom below the crystal.", "DFT often gives a metal weak moments that the real one lacks, so this one's may not be real."]}, "run_times": {"this_property": ["r²SCAN single point with band energies, 3 runs (4 atoms, 3,456 k-points, spin-polarised): from 10 s (bands at 160 k-points) to 13 s (bands at 320 k-points) on 16 vCPUs (AMD EPYC), summing to 34 s.", "BoltzTraP2, band interpolation and Boltzmann transport, 2 runs (4 atoms, 18 bands): 31 s (160 irreducible k-points) and 37 s (338 irreducible k-points) on 4 vCPUs (AMD EPYC).", "Together these used 14 vCPU-minutes."]}}